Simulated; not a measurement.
{"formula": "Cu4TiSe4", "space_group": "I-42m", "property": "band gap under pressure", "method": {"name": "r²SCAN, from cells of slightly less and more volume with the shape and atoms relaxed, at 0 K", "program": "dft", "known_error": "In our tests of r²SCAN on nine mostly stiff crystals without moments, the gap's dE/d ln V was on average 1.0 eV from the measured one and its dE/dP 7 meV per GPa, though a soft crystal's error per GPa can be many times that."}, "notes": ["The remaining notes are on the crystal's structure and ground state.", "r²SCAN puts Cu's and Ag's filled d levels too high, so such a compound's gap is typically 0.6 to 1.1 eV too narrow, and can close."], "caution": "Some of these results are doubtful; see the notes after them.", "structure": {"cell": {"a": 5.627, "c": 11.209}, "sites": [["Cu", "4c", 0, 0.5, 0], ["Cu", "4e", 0, 0, 0.2472], ["Ti", "2a", 0, 0, 0], ["Se", "8i", 0.2506, 0.2506, 0.375]], "relaxed_in": "r²SCAN", "starting_structure": "a calculated one, made by putting other elements into a structure from the Materials Project or the Crystallography Open Database and relaxing it with the learned potential PET-OMat"}, "values": {"gap_slope_with_pressure_meV_per_GPa": 0.0, "gap_slope_with_log_volume_eV": 0.0, "least_direct_gap_slope_with_log_volume_eV": -0.89, "hydrostatic_bulk_modulus_GPa": 69.1}, "ground_state": {"method": "r²SCAN", "program": "dft", "energy_above_hull_meV_per_atom": 0, "band_gap_eV": 1.42, "magnetic_order": "none"}, "notes_on_the_results": {"notes": ["With 2% less and more volume (steps of 0.02 in ln V), and the shape and atoms relaxed, the pressure changes by +1.46 and −1.30 GPa, which is a bulk modulus of 69.1 GPa. Each 1% of volume changes a by 0.34% and c by 0.32%.", "The r²SCAN gap changes by +1 meV when squeezed and by +1 meV when stretched, so dE/d ln V is 0.00 eV and dE/dP is 0.0 meV per GPa. The two sides differ, so that slope is rough.", "The least direct gap changes by +18 meV when squeezed and by −17 meV when stretched, so its dE/d ln V is −0.89 eV and its dE/dP is 12.9 meV per GPa.", "A slope of under 1 eV in the volume is within the method's error, so even its sign is unsure."]}, "run_times": {"this_property": ["r²SCAN relaxation in a fixed cell, 5 runs (9 atoms, 245 k-points): from 42 s (2 steps) to 54 s (4 steps) on 4 vCPUs (AMD EPYC), summing to 4.0 min.", "r²SCAN single point with band energies, 3 runs (9 atoms, 75 k-points): from 16 s (bands at 40 k-points) to 19 s (bands at 44 k-points) on 4 vCPUs (AMD EPYC), summing to 53 s.", "Together these used 19 vCPU-minutes."]}}